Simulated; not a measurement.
{"formula": "MgPd4Bi", "space_group": "C2/m", "property": "optical response and colour of a metal", "method": {"name": "r²SCAN", "program": "dft", "known_error": "In our tests on 21 metals, its reflectance near 633 nm missed the measured one by 4 percentage points in the median, but by 19 to 28 in copper, TiN and AuAl₂, and in an earlier test by 38 in VN."}, "notes": ["The spectrum is that of independent particles, without local fields or spin–orbit coupling. The free electrons' damping isn't calculated, but taken as 0.1 eV. The transitions between bands are smeared by 0.1 eV, and their lifetimes, which would smooth peaks and dips, are left out.", "A reflectance is a flat surface's at normal incidence, and the colour is that of its mirror reflection in daylight. They and ε are means over polarisations. The film is free-standing and has that mean ε, and the sunlight is AM1.5G. The sphere is far smaller than the wavelength, and a value for a range is a mean over photon energy.", "The lowest plasmon is taken as the first energy at which ε₁ rises through zero with an ε₂ under 2, or under 5 if that zero is sharp. The strongest peak of energy loss can lie far higher. Over 8 eV ε₁ often grazes zero, so the plasmon can be many eV wide, and another zero could have counted. Its energy hasn't been tested against measurement."], "structure": {"cell": {"a": 9.273, "b": 3.817, "c": 6.08, "beta": 109.9}, "sites": [["Mg", "2a", 0, 0, 0], ["Pd", "4i", 0.3329, 0, 0.1576], ["Pd", "4i", 0.3366, 0, 0.6839], ["Bi", "2c", 0, 0, 0.5]], "relaxed_in": "r²SCAN", "starting_structure": "a calculated one from the Alexandria database"}, "values": {"unscreened_plasma_energy_of_free_electrons_eV": 5.36, "least_unscreened_plasma_energy_over_polarisations_eV": 4.8, "polarisation_of_plasmon_and_onset": "in the direction in which the crystal conducts best", "lowest_plasmon_eV": 12.66, "interband_onset_eV": null, "reflectance_percent": {"450 nm": 51, "550 nm": 58, "633 nm": 61, "650 nm": 62}, "permittivity_at_633_nm": {"ε1": -7.5, "ε2": 15}, "interband_ε2": {"0.5 eV": 81, "0.75 eV": 42, "1 eV": 31, "1.25 eV": 23, "1.5 eV": 20, "2 eV": 15, "3 eV": 9.9, "5 eV": 5.7}, "plasmonic_quality_−ε1/ε2_at_633_nm": 0.49, "colour_CIELAB": {"L*": 81, "a*": 0, "b*": 6, "C*": 6}, "sunlight_absorbed_by_an_opaque_piece_percent": 34, "daylight_through_a_10_nm_film_percent": 30, "width_of_hyperbolic_range_eV": 0.0, "absorption_of_a_small_sphere_in_water_um2_per_um3": {"400 to 700 nm": 21, "700 to 1350 nm": 4.9}, "mean_interband_ε2_from_800_to_2500_nm": 35}, "ground_state": {"method": "r²SCAN", "program": "dft", "energy_above_hull_meV_per_atom": 61, "magnetic_order": "none"}, "notes_on_the_results": {"notes": ["The free electrons' plasma energy is 5.36 eV (5.9 along b, 5.3 nearly perpendicular to the bc plane and 4.8 at 3° from c). The plasmon is given for light polarised in the direction in which the crystal conducts best. That polarisation's ε₁ first rises through zero at 7.65 eV, but with an ε₂ of 3.0 that is too damped to count as a plasmon. With such a loss a zero counts only if its width is under a fifth of its energy, and this one's width is 7.28 eV. The lowest zero that is sharp, or has little loss, is the plasmon at 12.66 eV.", "For light polarised in the direction in which the crystal conducts best, the ε₂ of the transitions between bands is already over 1 at 0.3 eV, the lowest energy that is looked at, so no onset is given. A clear window, in which it stays under 1 just above the plasmon, is looked for only where the plasmon lies under 5 eV.", "At 633 nm, depending on the polarisation, the reflectance runs from 60 to 62%, a contrast of 3 points by the unrounded values.", "The absorption of a small sphere of it in water has no strong, clear peak between 0.5 and 5 eV, but rises to 76 μm² per μm³ by 5 eV. The sphere's plasmon needs ε₁ near −3.5 and a small ε₂.", "From 6.22 eV to 7.56 eV, ε₁ is negative for one polarisation and positive for another, and that is the widest of several such stretches. But to count as hyperbolic it has to be larger in size than ε₂ in both, and no such range is 0.05 eV wide. Within that stretch it comes nearest at 6.60 eV, where ε is −0.64 + 3.3i along b and 0.25 + 4.2i at 3° from a."]}, "run_times": {"this_property": ["r²SCAN single point with independent-particle optics (6 atoms, 576 k-points, 288-point k-mesh for the optics, 101 bands, k·p interpolation between the k-points): 2.5 min on 4 vCPUs (AMD EPYC)."]}}